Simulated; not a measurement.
{"formula": "Na2CaMgBi2", "space_group": "Pmc2_1", "property": "refractive index and optical absorption", "method": {"name": "r²SCAN with spin–orbit coupling, by independent particles, with the shift that would give HSE06's gap without the coupling, and without excitons, local fields or phonons", "program": "dft", "known_error": "In our tests it missed 15 measured gaps of compounds of Tl, Pb or Bi by 0.4 eV on average, mostly too low, and eight refractive indices were 4% too high."}, "notes": ["Each transition is smeared by 0.1 eV, which limits how well an onset is placed.", "The remaining notes are on the crystal's structure and ground state.", "The ground state's two gaps alone don't show whether spin–orbit coupling has inverted the bands.", "Without spin–orbit coupling, the gap in r²SCAN+rVV10 of a compound of Pb, Bi or Po can be far wider than the real one, as it is in PbTe and Bi₂Te₃.", "With spin–orbit coupling a gap in r²SCAN+rVV10 is usually too narrow, unless the bands are inverted, so it needn't be nearer the real one than the gap without."], "caution": "Some of these results are doubtful; see the notes after them.", "structure": {"cell": {"a": 4.781, "b": 9.22, "c": 7.907}, "sites": [["Na", "2a", 0, 0.1682, 0], ["Na", "2b", 0.5, 0.0806, 0.3183], ["Ca", "2a", 0, 0.4437, 0.3647], ["Mg", "2b", 0.5, 0.3126, 0.7042], ["Bi", "2a", 0, 0.159, 0.6007], ["Bi", "2b", 0.5, 0.381, 0.0794]], "relaxed_in": "r²SCAN+rVV10", "starting_structure": "a calculated one, made by putting other elements into a structure from the Materials Project or the Crystallography Open Database and relaxing it with the learned potential PET-OMat"}, "values": {"refractive_index_at_long_wavelengths": 4.05, "electronic_permittivity": 16.4, "refractive_index_at_589_nm": 4.06, "refractive_index_at_589_nm_by_polarisation": {"along a": 3.94, "along b": 4.04, "along c": 4.2}, "birefringence_at_long_wavelengths": 0.926, "birefringence_at_589_nm": 0.265, "abbe_number": null, "onset_of_direct_absorption_at_1_per_μm_eV": 0.43, "onset_above_band_gap_eV": 0.31, "onset_of_direct_absorption_at_10_per_μm_eV": 1.63, "direct_absorption_at_589_nm_per_μm": 26, "efficiency_of_an_ideal_solar_cell_0.5_μm_thick_by_direct_absorption_percent": 0.3}, "ground_state": {"method": "r²SCAN+rVV10", "program": "dft", "energy_above_hull_meV_per_atom": 0, "magnetic_order": "none"}, "notes_on_the_results": {"notes": ["Every transition is moved down by 0.07 eV, which without the coupling would make the least direct gap 0.57 eV, as in HSE06. The coupling narrows r²SCAN's least direct gap by 0.44 eV, to 0.19 eV, which the shift makes 0.13 eV. It narrows r²SCAN's band gap by 0.45 eV, and the same change turns the 0.57 eV in HSE06 into 0.13 eV.", "Direct absorption that is under 1 per μm, but can still matter in a thick piece, begins at the least direct gap of 0.13 eV.", "Some polarisation reaches 1 per μm at 0.13 eV, but from 0.23 to 0.39 eV none does, and only at 0.58 eV do they all. By axis, it is first reached at 0.58 eV along a, 0.58 eV along b and 0.13 eV along c. In between, the strongest absorption falls back to 0.47 per μm, at 0.28 eV.", "Up to 7 eV, the mean ε₂, smoothed by 0.1 eV, has a peak of 18 at 2.9 eV.", "Light of 589 nm lies above the direct gap, so the index there is the real part of a complex one, which we haven't tested and which can change fast with the wavelength. The mean index doesn't rise from 656 nm to 486, where it is 4.09 and 3.93, so it has no Abbe number.", "Sunlight (AM1.5G) offers 69.0 mA/cm² above the band gap of 0.13 eV, of which a film 500 nm thick on a mirror, with no reflection at its front, absorbs 63.4. With only the radiative loss of a perfect absorber with that gap, a film's efficiency would be 0.3%.", "Without the coupling, by the same functional and shift, absorption would reach 1 per μm at 0.89 eV, which is 0.32 eV above its band gap of 0.57 eV; the spread between polarisations would be 0.25 eV; at 589 nm the absorption would be 18 per μm and the index 4.23; a film's efficiency would be 15.1%.", "The coupling could be strong enough here to have inverted the bands, which this crystal's symmetry wouldn't show. If it has, this isn't an ordinary insulator's spectrum.", "A weaker band lies below the main absorption, and the onset at 1 per μm may be either's."]}, "run_times": {"this_property": ["r²SCAN single point, 2 runs (12 atoms): 16 s (45 k-points) and 36 s (108 k-points) on 4 vCPUs (Intel Xeon).", "r²SCAN single point with band energies (12 atoms, 60 k-points, bands at 87 k-points): 34 s on 16 vCPUs (Intel Xeon).", "r²SCAN single point with band energies, 2 runs (12 atoms, 60 k-points): 15 s (bands at 4 k-points) and 26 s (bands at 7 k-points) on 4 vCPUs (Intel Xeon).", "HSE06 single point with band energies (12 atoms, 54 k-points, bands at 2 k-points): 16 s on 16 vCPUs (AMD EPYC).", "r²SCAN+SOC single point with band energies (12 atoms, 54 k-points, with a search for the band edges over many further k-points): 36 s on 16 vCPUs (Intel Xeon).", "r²SCAN+SOC ground state and band symmetries (12 atoms, 96 k-points): 64 s on 16 vCPUs (AMD EPYC).", "r²SCAN+SOC single point with independent-particle optics (12 atoms, 72 k-points, 1,944-point k-mesh for the optics, 280 bands): 17 min on 16 vCPUs (Intel Xeon).", "r²SCAN single point with independent-particle optics (12 atoms, 72 k-points, 1,944-point k-mesh for the optics, 140 bands): 2.0 min on 16 vCPUs (Intel Xeon).", "r²SCAN single point with independent-particle optics (12 atoms, 108 k-points, 140 bands, k·p interpolation between the k-points): 3.8 min on 4 vCPUs (Intel Xeon).", "Together these used 6.0 vCPU-hours."]}}